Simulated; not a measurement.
{"formula": "CoZn", "space_group": "P4/mmm", "property": "orbital make-up of the electronic states", "method": {"name": "r²SCAN, with Löwdin's projections of the states", "program": "our DFT code", "known_error": "In our tests on 61 crystals, our DFT code and VASP agreed within 0.05 eV on a centre and 1 point on a share nine times in ten, but another choice of orbitals often changes a share by 10 to 60% of itself, and typically moves a centre by 0.1 eV, or by 0.3 for an early metal's d and 0.7 for a metal's p."}, "notes": ["Our DFT code projects the states on free atoms' orbitals, made orthogonal by Löwdin's method, and our own script averages over energy, so counts and shares are approximate.", "A shell's centre is the mean energy of the middle 80% of its filled states, over all its element's atoms, and its marks are the means around their 10% and 90% points. Its count includes its share of the bonds, so a formally empty shell has one too.", "In our tests against measurement (in arXiv:1505.05245 and arXiv:2007.11150), r²SCAN put the d states of Zn and Cd 1.6 to 3.2 eV too high.", "Energies are from the Fermi level, and states are counted down to −12 eV, or −17 for Zn 3d. A shell may have gaps between its marks, so its centre is a mean and needn't be a level. Weight in a distant band can pull a mark far out, and the centre too.", "Densities of states are of both spins, and are converged to about 5%, except beside narrow peaks and in dips. Those at the Fermi level are averaged over about 0.1 eV, so beside a steep edge they take in its tail.", "The rest of the states lies in shells that aren't named, such as most elements' outer s, or in no orbital, as between the atoms. Most metals' empty p shells aren't projected on, so their neighbours' counts and shares take in part of that weight.", "The remaining notes are on the crystal's structure and ground state.", "r²SCAN puts the magnetic metals Cr, Fe and Co too low in energy beside many of their compounds, so one that has been made can seem unstable, most of all where that element is among its competing phases.", "r²SCAN can give a metal moments that are too large, or that the real one lacks, and can choose the wrong order."], "caution": "The crystal's structure or ground state is in some doubt; see the notes after the results.", "values": {"filled_shells": {"Co 3d": {"electrons_per_atom": 7.9, "centre_eV": -2.73, "lower_mark_eV": -4.5, "upper_mark_eV": -0.9}, "Zn 3d": {"electrons_per_atom": 10.0, "centre_eV": -7.8, "lower_mark_eV": -8.4, "upper_mark_eV": -7.1}}, "states_at_the_fermi_level_per_eV_per_atom": 0.59, "mean_states_per_eV_per_atom_in_ranges_from_the_fermi_level": {"−1.5 to 0 eV": 0.63, "−0.3 to 0 eV": 0.38, "0 to 0.3 eV": 0.86, "0 to 1.5 eV": 0.71}, "shares_at_the_fermi_level_percent": {"Co 3d": 83, "Zn 3d": 1, "the rest": 17}, "states_at_the_fermi_level_per_eV_per_atom_of_its_element": {"Co 3d": 0.97, "Zn 3d": 0.009}}, "structure": {"cell": {"a": 2.513, "c": 3.815}, "sites": [["Co", "1a", 0, 0, 0], ["Zn", "1d", 0.5, 0.5, 0.5]], "relaxed_in": "r²SCAN", "starting_structure": "a calculated one from the Alexandria database"}, "ground_state": {"method": "r²SCAN", "program": "our DFT code", "energy_above_hull_meV_per_atom": 71, "magnetic_order": "antiferromagnetic"}, "notes_on_the_results": {"notes": ["Within 1.5 eV of the Fermi level the density of states, per eV and atom and averaged over about 0.1 eV, is highest (0.95) at +0.25 eV. It stays above half of that from −0.08 to +1.43 eV. Within 1.5 eV of the Fermi level it is lowest (0.33) at −0.25 eV.", "The remaining notes are on the crystal's structure and ground state.", "Another structure of this formula, one from Alexandria in space group P4/nmm, lies 9 meV per atom below the crystal."]}, "run_times": {"this_property": ["Our DFT code, r²SCAN single point with density of states (4 atoms, 980 k-points, 6,084-point k-mesh for the density of states, spin-polarised): 43 s on 4 vCPUs (Intel Xeon)."]}}